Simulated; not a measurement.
{"property": "formation energy and charge levels of a defect in a 2D semiconductor or insulator", "host": "monolayer MoSSe (Janus 2H)", "formula": "MoSSe", "defect": "the atoms of CH on a site of S", "symbol": "CH_S", "series": ["Groups on a site of S, in monolayer MoSSe, with what is put in changing", "Monolayers with CH on the site of an anion, with the host changing"], "method": "Plane-wave PAW DFT in our DFT code, on a free-standing monolayer that repeats only in its plane, with no symmetry and no vibrations. r²SCAN+rVV10 made 75 rough relaxations in a cell of 48 sites at one k-point, from different sites, remade bonds, random moves and net spins, and from the lowest neutral shapes among 120 relaxations in a learned potential. The search had no starts from the learned potential PET-MAD. In 3,051 other cases its starts gave a neutral form over 0.1 eV (4% of a typical gap) below the other first starts' in 1.0%, and such a form of another defect in 2.4%. That test covered only neutral states. r²SCAN+rVV10 relaxed the lowest few at each charge in the main cell of 108 sites at Γ, and HSE06, which has no dispersion here, relaxed the lowest few of those, and each charge's shape at the next. r²SCAN+rVV10 also tried HSE06's lowest. rev-vdW-DF2 relaxed only r²SCAN+rVV10's lowest, or failing that HSE06's. Each of these three functionals has its own lattice, which is held. Forces were brought under 0.025 eV/Å. The charges from −2 to +2 were tried. The screened hybrid is a single point on HSE06's structure. It is r²SCAN with a share of exact exchange that follows the sheet's calculated screening, from 6% at short range to 100% at long range. Spin–orbit coupling is only in the values that name it, which are single points with any moment along the normal. Each listed charge's lowest state in the main cell was tested by our DFT code's search for lower electronic states. A charged cell is corrected to a lone defect by our own form of the dielectric-slab correction (after Komsa and others, Phys. Rev. X 4, 031044), with r²SCAN+rVV10's static polarisabilities and the far atoms' potentials.", "lab_check_and_known_error": "This kind missed its lab check for levels, sites and ionisation energies, and passed it for the type of doping. The levels were measured by tunnelling in Mo and W dichalcogenides on substrates, while these sheets are free, and are themselves uncertain by 0.1 to 0.35 eV. With spin–orbit shifts added, HSE06's one-electron levels missed 21 measured depths by 0.30 eV on average (14% of the gap, against a mark of 10%), mostly by being shallower, and ordered 87% of clearly different pairs rightly. Its charge transition levels missed 12 by 0.29 eV (15%), the screened hybrid's by 0.27 (14%), and both ordered only 55% rightly. HSE06 had the measured type of doping in 24 of 26 cases, and the site, shape or spin in 10 of 14, some of them measured on thicker crystals, and two hosts' ionisation energies missed by 3% on average. Before doubtful measurements were set aside those were 25 of 29, 10 of 15 and, for three hosts, 6%. No formation energy was checked against a measurement. In r²SCAN+rVV10, and mostly in Mo and W dichalcogenides, a cell about twice as large moved formation energies and levels by 0.02 eV on average (under 1% of the mean energy or gap), though a shallow carrier's can move by 0.2. In that functional VASP repeated 49 formation energies to 0.02 eV on average (0.7% of their mean size), and 99 levels to under 0.01 eV (0.3% of the gap). In 59 cases from across this kind, a search with three times the starts found an HSE06 state that was over 0.1 eV lower (4% of a typical gap) at 10 of 195 charges, by up to 0.85 eV, though at none in a Mo or W dichalcogenide.", "definitions": "A defect counts as named while its guests stay near their sites and no other atom leaves its own by most of a bond. Other defects of the same atoms, such as swaps, weren't searched in full. Charge transition levels are thermodynamic, between the lowest shapes and spins found at each charge, and include the weakly screened energy of charging a sheet in vacuum. Of the band gaps, only the screened hybrid's and G₀W₀'s have that energy too, so a level just beyond another method's edge (a negative depth) can be inside a free sheet's gap. The screened hybrid's depths can be a few tenths of an eV too large, as its gap is mostly wider than G₀W₀'s and lacks spin–orbit coupling. A substrate or a dielectric would narrow the gap, and make donors and acceptors shallower. A carrier spreads over the cell if its mean weight on the outer half of the atoms is over 60% of that on all. A charge that is only such a carrier isn't counted, and a method that doesn't hold a charge has no value for its levels. A defect that is positive at mid-gap acts as a donor, and one that is negative as an acceptor, while a neutral one may still be a deep trap. There two charges are given where a level lies within 0.1 eV, and a neutral defect's spread carrier counts as given up. The screening length is 2π times the in-plane polarisability. One-electron levels are Kohn–Sham eigenvalues above that method's valence band, aligned by the far atoms with no charge correction. They're among the ten bands on either side of the last filled one, less those that spread over the cell. Without spin or spin–orbit coupling each holds two electrons. HSE06's solid reservoirs have r²SCAN+rVV10's cells, which are scaled to its own minimum unless they hold layers, chains or molecules. In a limit that is rich in one of the host's elements, the monolayer sets the other's, and no further compound is considered. A method in which the monolayer is unstable against its elements has no such limits. Heights count from the bent sheet, and nearest atoms are in Å from the defect's middle, with z along the normal. Moments are Hirshfeld's. A small v is a vacancy.", "notes": ["CH_S(+1) has another spin within 0.05 eV in HSE06, so its spin is undecided.", "CH_S(+1) has opposed moments in HSE06, which favours them, so it may be a broken-symmetry stand-in for the true spin state.", "At the charge +2, r²SCAN+rVV10 didn't hold a further hole at the defect.", "At the charge -2, r²SCAN+rVV10 didn't hold a further electron at the defect.", "In the screened hybrid the charge +1 is stable over less than 0.15 eV, which is within the method's error."], "host_values": {"vacuum": "Energies count from the mean of the two faces' vacuum levels. In HSE06 that of the S face, at positive z, lies 0.78 eV above the Se face's.", "lattice_constants_Å": {"HSE06": [3.215], "r²SCAN+rVV10": [3.237], "rev-vdW-DF2": [3.236]}, "bonds_in_HSE06_Å": {"Mo–S": [2.4], "Mo–Se": [2.5]}, "band_gap_eV": {"HSE06": 2.1, "screened hybrid": 2.59, "r²SCAN+rVV10": 1.67, "rev-vdW-DF2": 1.61, "r²SCAN+rVV10 with spin–orbit coupling": 1.6, "G₀W₀ from r²SCAN, on HSE06's structure": 2.33}, "valence_band_from_the_vacuum_eV": {"HSE06": -6.07, "screened hybrid": -6.33, "r²SCAN+rVV10": -5.88, "rev-vdW-DF2": -5.86, "r²SCAN+rVV10 with spin–orbit coupling": -5.82}, "static_screening_length_in_r²SCAN+rVV10_Å": 46.3, "formation_energy_eV_per_formula_unit": {"HSE06": -2.58, "r²SCAN+rVV10": -2.38, "rev-vdW-DF2": -2.23}}, "formation_energy_when_neutral_eV": {"from graphite, H₂ gas and α-S": {"HSE06": 3.01, "r²SCAN+rVV10": 2.91, "rev-vdW-DF2": 2.84}}, "charge_with_the_Fermi_level_at_mid_gap": {"HSE06": "-1", "screened hybrid": "-1", "r²SCAN+rVV10": "-1", "rev-vdW-DF2": "-1"}, "charges_stable_within_the_gap": {"HSE06": [0, -1], "screened hybrid": [1, 0, -1]}, "charge_transition_levels": [{"transition": "(+1/0)", "from_the_vacuum_eV": {"HSE06": -6.3, "screened hybrid": -6.28, "rev-vdW-DF2": -6.13}, "above_the_valence_band_eV": {"HSE06": -0.23, "screened hybrid": 0.06, "rev-vdW-DF2": -0.27}, "below_the_conduction_band_eV": {"HSE06": 2.33, "screened hybrid": 2.53, "rev-vdW-DF2": 1.88}}, {"transition": "(0/-1)", "from_the_vacuum_eV": {"HSE06": -5.48, "screened hybrid": -5.45, "r²SCAN+rVV10": -5.41, "rev-vdW-DF2": -5.41, "r²SCAN+rVV10 with spin–orbit coupling": -5.4}, "above_the_valence_band_eV": {"HSE06": 0.59, "screened hybrid": 0.88, "r²SCAN+rVV10": 0.47, "rev-vdW-DF2": 0.45, "r²SCAN+rVV10 with spin–orbit coupling": 0.42}, "below_the_conduction_band_eV": {"HSE06": 1.51, "screened hybrid": 1.71, "r²SCAN+rVV10": 1.2, "rev-vdW-DF2": 1.16, "r²SCAN+rVV10 with spin–orbit coupling": 1.18}}], "agreement_of_the_methods": "HSE06, r²SCAN+rVV10 and rev-vdW-DF2 agree on the sign of the formation energy from the elements, and span 0.17 eV, or 6% of the largest. HSE06, screened hybrid, r²SCAN+rVV10 and rev-vdW-DF2 agree on its charge at mid-gap. From the vacuum, the 3 functionals' (+1/0) levels span 0.17 eV, or 8% of HSE06's gap. From the vacuum, the 4 functionals' (0/-1) levels span 0.07 eV, or 3% of HSE06's gap.", "states": [{"charge": 1, "method": "HSE06", "net_spin_μB": 0, "structure": "One C lies 0.45 Å inwards and 0.11 Å sideways from a site of S, with 1 H at 1.09 Å and 3 Mo at 2.05, 2.10 and 2.22 Å. One H lies 0.64 Å outwards and 0.11 Å sideways from a site of S, with 1 C at 1.09 Å.", "largest_moments_μB": ["Mo 0.33", "Mo -0.24", "Mo -0.16", "Mo -0.15", "Mo 0.11", "C 0.05", "Mo 0.05"], "Bader_charges_e": ["C -0.89", "H +0.09"], "one_electron_levels_in_the_gap_eV": {"HSE06": ["0.37: up, empty, 64% on Mo, 17% on S, 13% on Se, 5% on C", "0.38: down, empty, 60% on Mo, 16% on S, 14% on Se, 8% on C"]}, "charge_correction_eV": 0.73, "nearest_atoms": ["C 0.01 0.00 1.12", "H -0.01 0.00 2.21", "Mo 0.12 -1.75 0.04", "Mo -1.47 1.05 0.05", "Mo 1.65 1.02 0.03", "Se 0.09 0.09 -1.69", "S -1.50 -2.68 1.58", "S -3.08 0.08 1.57", "S 3.23 0.07 1.55", "S 1.65 2.83 1.57", "S 1.68 -2.69 1.59", "S -1.51 2.85 1.59", "Mo -3.16 -1.80 0.09"], "next_states_found": [{"higher_by_eV": {"HSE06": 0.0}, "net_spin_μB": 2, "structure": "One C lies 0.47 Å inwards and 0.08 Å sideways from a site of S, with 1 H at 1.09 Å and 3 Mo at 2.06, 2.11 and 2.16 Å. One H lies 0.62 Å outwards and 0.06 Å sideways from a site of S, with 1 C at 1.09 Å."}]}, {"charge": 0, "method": "HSE06", "net_spin_μB": 1, "structure": "One C lies 0.46 Å inwards from a site of S, with 1 H at 1.09 Å and 3 Mo at 2.09, 2.12 and 2.15 Å. One H lies 0.63 Å outwards and 0.09 Å sideways from a site of S, with 1 C at 1.09 Å.", "largest_moments_μB": ["Mo 0.26", "Mo 0.22", "Mo 0.17", "Mo 0.13"], "Bader_charges_e": ["C -0.89", "H +0.07"], "one_electron_levels_in_the_gap_eV": {"HSE06": ["0.53: down, empty, 64% on Mo, 14% on S, 14% on Se, 6% on C"], "r²SCAN+rVV10 with spin–orbit coupling": ["0.15: empty"]}, "nearest_atoms": ["C 0.03 0.01 1.09", "H -0.03 -0.01 2.18", "Mo 0.09 -1.77 0.01", "Mo -1.50 0.99 0.01", "Mo 1.61 0.95 -0.01", "Se 0.05 0.04 -1.74", "S -3.10 0.05 1.55", "S -1.52 -2.69 1.56", "S 3.19 0.04 1.55", "S 1.62 2.77 1.55", "S -1.53 2.79 1.56", "S 1.64 -2.70 1.56", "Mo -3.18 -1.83 0.07", "Mo 3.25 -1.82 0.04", "Mo 0.05 3.74 0.03"]}, {"charge": -1, "method": "HSE06", "net_spin_μB": 0, "structure": "One C lies 0.46 Å inwards from a site of S, with 1 H at 1.09 Å and 3 Mo at 2.11 Å. One H lies 0.63 Å outwards from a site of S, with 1 C at 1.09 Å.", "Bader_charges_e": ["C -0.88", "H +0.06"], "one_electron_levels_in_the_gap_eV": {"HSE06": [], "r²SCAN+rVV10 with spin–orbit coupling": ["0.03 (×2): filled"]}, "charge_correction_eV": 0.73, "nearest_atoms": ["C 0.00 0.00 1.07", "H 0.00 0.00 2.16", "Mo 1.56 0.90 -0.03", "Mo 0.00 -1.80 -0.03", "Mo -1.56 0.90 -0.03", "Se 0.00 0.00 -1.78", "S -3.14 0.00 1.54", "S -1.57 -2.72 1.54", "S -1.57 2.72 1.54", "S 1.57 -2.72 1.54", "S 3.14 0.00 1.54", "S 1.57 2.72 1.54", "Mo 3.21 -1.85 0.03", "Mo 0.00 3.71 0.03", "Mo -3.21 -1.85 0.03"]}], "lowest_neutral_shapes_of_the_search": [{"method": "r²SCAN+rVV10, roughly, in the small cell", "above_the_lowest_eV": 0.0, "net_spin_μB": 1, "structure": "One C lies 0.47 Å inwards from a site of S, with 1 H at 1.09 Å and 3 Mo at 2.12 (×2) and 2.15 Å. One H lies 0.62 Å outwards and 0.08 Å sideways from a site of S, with 1 C at 1.09 Å."}, {"method": "r²SCAN+rVV10, roughly, in the small cell", "above_the_lowest_eV": 1.74, "net_spin_μB": 1, "structure": "One C lies 0.58 Å inwards and 0.05 Å sideways from a site of S, with 3 Mo at 2.03 and 2.05 (×2) Å. One H lies 0.05 Å from the sheet's middle plane, in a hollow, with 3 Mo at 1.86 Å."}, {"method": "r²SCAN+rVV10, roughly, in the small cell", "above_the_lowest_eV": 1.76, "net_spin_μB": 1, "structure": "One C lies 0.59 Å inwards from a site of S, with 3 Mo at 2.03 Å. One H lies 1.27 Å beyond the sheet's outer plane of atoms, in line with a site of S along the normal, with 1 S at 1.36 Å."}], "run_times": ["r²SCAN+rVV10 single point in our DFT code (48 atoms): 18 s on 4 vCPUs (AMD EPYC).", "r²SCAN+rVV10 rough relaxations of the search, up to eight in turn, in our DFT code, 14 runs (49 atoms): 78 to 2,162 s each on 4 vCPUs (AMD EPYC 9755).", "relaxations with a learned potential, and not DFT (49 atoms): 7 s on one shared H100.", "r²SCAN+rVV10 single point in our DFT code, 4 runs (108 to 109 atoms): 34 to 183 s each on 16 vCPUs (AMD EPYC, AMD EPYC 9755, Intel Xeon 6975P-C).", "r²SCAN+rVV10 relaxation in our DFT code, 7 runs (109 atoms): 129 to 528 s each on 16 vCPUs (AMD EPYC 9755).", "HSE06 single point in our DFT code (108 atoms): 14 s on one H200.", "HSE06 relaxation in our DFT code, 4 runs (109 atoms): 15 to 36 s each on one H100.", "HSE06 search for a lower electronic state in our DFT code, 3 runs (109 atoms): 57 to 73 s each on one H100.", "screened hybrid single point in our DFT code (108 atoms): 28 s on one H200.", "screened hybrid single point with a search for a lower electronic state in our DFT code, 3 runs (109 atoms): 54 to 177 s each on one H100.", "rev-vdW-DF2 single point in our DFT code (108 atoms): 40 s on 16 vCPUs (AMD EPYC).", "rev-vdW-DF2 relaxation with a search for a lower electronic state in our DFT code, 3 runs (109 atoms): 177 to 564 s each on 16 vCPUs (AMD EPYC 9755).", "r²SCAN+rVV10 search for a lower electronic state in our DFT code, 2 runs (109 atoms): 598 to 910 s each on 16 vCPUs (AMD EPYC 9755).", "r²SCAN+rVV10 spin–orbit single point in our DFT code (108 atoms): 14 s on one H200.", "r²SCAN+rVV10 spin–orbit single point with a search for a lower electronic state in our DFT code, 2 runs (109 atoms): 22 to 48 s each on one H100."]}